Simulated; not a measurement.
{"formula": "CuF", "space_group": "F-43m", "property": "an error bar on a formation energy", "method": {"name": "BEEF-vdW's ensemble, starting from the crystal as relaxed in r²SCAN", "program": "VASP 6.6.1", "settings": {"compare": "elements"}, "run_in": "BEEF-vdW", "as_run": ["Energies in BEEF-vdW, by VASP. Each spread is one standard deviation over its ensemble of functionals, with the structures and densities held.", "The crystal was relaxed again in BEEF-vdW, without spin, as its ground state had no moments, and its volume grew by 11.7%."], "by_quantity": ["formation energy: BEEF-vdW, with its ensemble's spread"], "in_general": "The crystal, its elements and competing phases are relaxed in BEEF-vdW, a trained functional with an ensemble of variants (Wellendorff et al., 2012). Of our 124 nonmagnetic compounds, 65% had a measured enthalpy within one spread. BEEF-vdW's formation enthalpies were 0.18 eV per atom too shallow for insulators, 0.12 for carbides, nitrides and borides, and about right for intermetallics. The spread misses errors that all variants share, as in NiO. VASP gives the energies, their parts, forces and stresses, and ASE makes the ensemble's members from the parts. Our own scripts step the structures to their minima, take differences between phases, and work out the members' spread and shares.", "caveats": ["This zinc-blende CuF rests on an early report, and its existence is doubted."]}, "notes": ["Energies in BEEF-vdW, by VASP. Each spread is one standard deviation over its ensemble of functionals, with the structures and densities held.", "It wasn't set against any competing phase."], "caution": "Some of these results are doubtful; see the notes after them.", "structure": {"cell": {"a": 4.78}, "sites": [["Cu", "4a", 0, 0, 0], ["F", "4c", 0.25, 0.25, 0.25]], "relaxed_in": "r²SCAN", "starting_structure": "a calculated one from the Materials Project"}, "values": {"formation_energy_in_BEEF-vdW_in_eV_per_atom": "-0.925 (relaxed again to a volume 12% larger than its ground state's)", "spread_of_the_formation_energy_over_BEEF-vdW's_ensemble_in_eV_per_atom": "0.253 (relaxed again to a volume 12% larger than its ground state's)"}, "notes_on_the_results": {"notes": ["The crystal was relaxed again in BEEF-vdW, without spin, as its ground state had no moments, and its volume grew by 11.7%.", "Formation energy: −0.925 eV per atom, with a spread of 0.253, from fcc Cu (space group Fm-3m) and F₂ molecules.", "In BEEF-vdW the crystal relaxed again to a volume 12% larger than its ground state's. So a difference from a value for the ground state's structure may be partly the structure's."], "on_the_method": {"uncertainty_of_the_calculation": {"formation energy": "0.25 eV per atom"}}}, "run_times": {"this_calculation": ["VASP, BEEF-vdW single point (2 atoms, 6×6×6 k-mesh, light settings): 7 s on 16 vCPUs (AMD EPYC).", "The learned potential PET-OMat, finite-difference Hessian to precondition DFT's relaxation, 2 runs (2 atoms): 10 to 11 s each on 4 vCPUs (Intel Xeon).", "VASP, BEEF-vdW relaxation, 2 runs (2 atoms): 42 s (12×12×12 k-mesh, 5 steps) and 56 s (15×15×15 k-mesh, 3 steps) on 16 vCPUs (AMD EPYC).", "VASP, BEEF-vdW single point with its error ensemble, 3 runs: from 12 s (1 atom, 20×20×20 k-mesh) to 3.0 min (2 atoms, 1 k-point) on 16 vCPUs, summing to 3.4 min.", "Together these used 84 vCPU-minutes."]}}